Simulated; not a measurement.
{"material": "amorphous Ge₉Te₈₄S₇", "nominal_atomic_percent": {"Ge": 9.0, "S": 7.0, "Te": 84.0}, "how_its_cells_were_made": "A learned potential (a NEP) cooled 6 melts of about 100 atoms (starting temperature 1200 K) at 0.7 K/ps, under 0.3 GPa, and another, PET-MAD, annealed them. VASP, in r²SCAN+rVV10 without spin, then relaxed each glass's atoms and volume at 0 K. The melts were cooled under a load, which was chosen to bring six trial glasses near their measured densities. So fast a quench leaves more disorder than a real glass has, and the composition may really crystallise or unmix.", "cell": "Number 5 of 6. One cell's values scatter about the glass's.", "atoms_in_the_cell": {"Ge": 9, "S": 7, "Te": 84}, "structure": {"method": "A learned potential's quench, last relaxed in r²SCAN+rVV10 by our DFT code.", "cubic_cell_side_angstrom": 15.264, "positions_angstrom": {"Ge": [[13.87, 10.82, 4.37], [2.18, 1.26, 13.24], [9.79, 15.21, 4.57], [13.06, 8.15, 6.4], [7.74, 1.55, 2.23], [11.86, 3.51, 11.86], [0.08, 3.1, 11.13], [3.19, 3.35, 0.55], [2.27, 0.06, 1.24]], "S": [[13.12, 10.41, 6.44], [9.95, 1.25, 2.63], [13.9, 3.56, 12.78], [0.82, 0.99, 11.48], [3.99, 1.48, 1.48], [1.41, 2.93, 14.52], [1.81, 14.65, 14.41]], "Te": [[5.94, 14.33, 14.78], [0.41, 12.54, 10.84], [7.32, 1.49, 14.91], [8.64, 9.25, 10.7], [8.76, 8.5, 7.86], [11.16, 7.34, 4.75], [1.41, 13.49, 6.85], [10.33, 12.59, 7.22], [9.2, 1.88, 6.42], [12.28, 0.8, 5.51], [1.94, 4.88, 11.4], [3.9, 7.72, 1.93], [0.31, 0.74, 7.8], [13.05, 13.83, 12.49], [12.86, 12.34, 14.83], [12.22, 10.18, 2.43], [12.11, 3.04, 3.87], [5.42, 8.21, 8.27], [8.37, 10.57, 13.75], [2.18, 4.98, 2.35], [11.01, 4.24, 0.5], [6.67, 14.76, 3.47], [10.57, 13.11, 11.57], [8.39, 5.08, 0.74], [10.32, 9.01, 14.86], [6.13, 12.58, 11.29], [7.22, 2.78, 10.07], [3.57, 11.59, 14.61], [7.58, 13.15, 1.34], [10.34, 4.74, 5.7], [1.98, 2.23, 5.83], [5.98, 5.54, 7.27], [5.38, 10.05, 1.12], [13.37, 6.29, 2.77], [14.31, 6.61, 10.09], [15.17, 5.28, 0.79], [11.8, 14.52, 0.95], [11.12, 6.03, 11.77], [9.12, 0.88, 10.78], [8.72, 10.69, 4.74], [4.82, 12.03, 5.2], [14.4, 13.37, 3.99], [3.77, 6.77, 14.07], [0.47, 12.26, 1.78], [6.9, 7.1, 11.36], [3.5, 3.49, 9.6], [8.02, 8.94, 2.66], [1.59, 8.71, 12.16], [6.95, 7.21, 4.64], [0.7, 9.43, 14.69], [11.58, 2.04, 9.72], [0.77, 9.47, 3.75], [6.05, 11.8, 7.67], [0.24, 1.13, 2.52], [2.81, 7.72, 9.1], [6.53, 2.58, 5.98], [8.56, 5.07, 12.49], [5.15, 4.39, 14.43], [14.59, 9.43, 10.63], [3.11, 13.03, 2.26], [7.16, 3.95, 3.04], [4.38, 8.28, 4.68], [4.63, 1.63, 12.37], [1.65, 9.7, 7.56], [8.69, 5.77, 8.18], [10.39, 2.38, 13.7], [4.31, 14.59, 10.75], [5.65, 1.16, 8.3], [4.02, 10.76, 11.88], [14.08, 13.58, 8.86], [3.72, 14.58, 5.69], [7.94, 13.84, 7.82], [14.32, 4.58, 4.73], [2.67, 11.97, 9.17], [13.82, 7.68, 14.4], [12.07, 7.34, 8.66], [14.26, 3.34, 8.81], [0.36, 7.54, 5.8], [10.58, 12.22, 3.38], [12.32, 9.5, 12.84], [6.26, 8.55, 13.98], [2.63, 4.57, 7.16], [10.98, 11.21, 9.61], [13.66, 1.22, 0.48]]}}, "density": {"method": "The volume that VASP's r²SCAN+rVV10 gave after the learned potential's quench.", "known_error": "It was about 4% under the measured density in 32 chalcogenide glasses and films.", "g_per_cm3": 5.41}, "thermal_conductivity": {"method": "Calculated by the harmonic theory of Allen and Feldman, in r²SCAN+rVV10 without spin, by our plane-wave PAW DFT code. That relaxed the cell's atoms again at its volume, to 0.003 eV/Å, and found its force constants by perturbation theory, at 300 eV and Γ. They were interpolated to 4×4×4 wavevectors, with the long-ranged forces of the Born charges. A mode's diffusivity sums its couplings to the others by the heat flux, and we gave that sum's delta function a Gaussian's standard deviation of 0.27 meV, which is four spacings of the lower half of the modes. The modes have Bose–Einstein statistics, and the structure is frozen at every temperature. Anharmonicity, the long free paths of sound waves, any electrons' heat and a film's interfaces are left out.", "known_error": "It usually reads low, and it failed its check on changes. For about 35 chalcogenide glasses and films at room temperature, it gave a median of about 0.75 of the measured value, and 0.6 to 1.15 for eight in ten. Most bulk selenides read about 0.7, as did Ge₂Sb₂Te₅, the best-measured film, while one laboratory's films and two Te-rich glasses mostly read high. It followed the changes among bulk Ge–Ga–Se glasses, but among like tellurides it did worse than assuming none. Other temperatures are unchecked, and many such glasses soften or crystallise below 600 K.", "at_300_k_w_per_m_k": 0.131, "along_x_y_and_z_at_300_k_w_per_m_k": [0.131, 0.13, 0.132], "by_temperature_w_per_m_k": {"100 K": 0.124, "150 K": 0.128, "200 K": 0.13, "250 K": 0.131, "300 K": 0.131, "400 K": 0.132, "500 K": 0.132, "600 K": 0.132}}, "dielectric_response": {"method": "Perturbation theory in r²SCAN+rVV10 by our DFT code, on one shifted k-point, with the ions' part from the harmonic modes at Γ. One soft mode can dominate that part in a cell.", "known_error": "These weren't checked against measurements, and defect levels in a quenched cell's gap can inflate them. In 99 chalcogenide cells the electronic constant was a median 6% above that of a method in VASP, and the static one 9%. In this cell, the program warned that the k-points may be too few for this response.", "electronic_dielectric_constant": 18.0, "static_dielectric_constant": 40.3, "mean_born_charges_e": {"Ge": 2.35, "S": -2.25, "Te": -0.06}}, "run_times": ["r²SCAN+rVV10 relaxation, perturbation theory with a field and Allen–Feldman sums in our DFT code (100 atoms): 3,238 s on 16 vCPUs (AMD EPYC)."]}